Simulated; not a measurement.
{"formula": "Mg3Pd4Pt3P2", "space_group": "Cmmm", "property": "band gap", "method": {"name": "HSE06, without phonons or spin–orbit coupling, but for the values that name the coupling", "program": "dft", "known_error": "In our tests HSE06 closed several narrow gaps, of up to 0.3 eV, and an optical one of 0.75 eV. A zero can also be false where the real crystal has a lower symmetry."}, "values": {"band_gap_eV": 0.0, "band_gap_with_spin_orbit_eV": 0.0}, "structure": {"cell": {"a": 3.856, "b": 26.685, "c": 3.935}, "sites": [["Mg", "2a", 0, 0, 0], ["Mg", "4i", 0, 0.206, 0], ["Pd", "4i", 0, 0.3675, 0], ["Pd", "4j", 0, 0.2872, 0.5], ["Pt", "2c", 0.5, 0, 0.5], ["Pt", "4j", 0, 0.1331, 0.5], ["P", "4j", 0, 0.4148, 0.5]], "relaxed_in": "r²SCAN", "starting_structure": "a calculated one from the Alexandria database"}, "ground_state": {"method": "r²SCAN", "program": "dft", "energy_above_hull_meV_per_atom": 81, "band_gap_eV": 0.0, "band_gap_with_spin_orbit_eV": 0.0, "magnetic_order": "none"}, "notes_on_the_results": {"notes": ["When HSE06 is made self-consistent with spin–orbit coupling, there is still no gap.", "The remaining notes are on the crystal's structure and ground state.", "The crystal's relaxation began in space group Amm2 with 12 atoms in the primitive cell, and ended within 0.03 Å of the higher symmetry of space group Cmmm."]}, "run_times": {"this_property": ["HSE06 single point with band energies (12 atoms, 100 k-points, bands at 13 k-points): 96 s on 16 vCPUs (Intel Xeon).", "r²SCAN+SOC single point with band energies (12 atoms, 140 k-points, with a search for the band edges over many further k-points): 24 s on 16 vCPUs (AMD EPYC).", "HSE06+SOC single point with band energies (12 atoms, 100 k-points, bands at 4 k-points): 11 min on 32 vCPUs (Intel Xeon).", "Together these used 6.6 vCPU-hours."]}}